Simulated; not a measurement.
{"formula": "Ta2Ni3Pd4", "space_group": "C2/m", "property": "plasma frequency and Fermi velocity", "method": {"name": "r²SCAN", "program": "The DFT code and BoltzTraP2 26.3.1", "known_error": "In our tests on 28 metals, its plasma frequencies missed the measured ones by 13% in the median and were mostly too high, most of all in the magnets Fe and FeSn, at 1.7 and 2.6 times the measured."}, "notes": ["BoltzTraP2 interpolated the bands from 1320 irreducible k-points. The sums over the Fermi surface are at 300 K, without spin–orbit coupling. The plasma frequency is Drude's, unscreened. All electrons are taken to have one mean free path λ, which isn't calculated. Correlations that make electrons heavier are left out."], "values": {"plasma_frequency_eV": 3.25, "rms_fermi_velocity_1e5_m_per_s": 3.21, "resistivity_times_mean_free_path_1e-16_ohm_m2": 15.8, "lowest_plasma_frequency_eV": 2.78, "highest_plasma_frequency_eV": 3.66, "resistivity_times_mean_free_path_along_best_axis_1e-16_ohm_m2": 12.7, "resistivity_times_mean_free_path_along_worst_axis_1e-16_ohm_m2": 23.3}, "structure": {"cell": {"a": 8.752, "b": 3.769, "c": 8.054, "beta": 110.45}, "sites": [["Ta", "4i", 0.327, 0, 0.7663], ["Ni", "2a", 0, 0, 0], ["Ni", "4i", 0.3305, 0, 0.4462], ["Pd", "4i", 0.0093, 0, 0.3379], ["Pd", "4i", 0.3365, 0, 0.1109]], "relaxed_in": "r²SCAN", "starting_structure": "a calculated one from the Alexandria database"}, "ground_state": {"method": "r²SCAN", "program": "dft", "energy_above_hull_meV_per_atom": 77, "magnetic_order": "none"}, "notes_on_the_results": {"notes": ["The plasma frequency is 3.66 eV at 8° from the normal to the ab plane, 3.24 along b and 2.78 at 8° from a, with a root mean square of 3.25. On their own k-mesh, these sums have 0.54 states per eV and atom at the Fermi level.", "The resistivity times λ is 12.7 × 10⁻¹⁶ Ω m² at 9° from c, 14.8 along b and 23.3 at 9° from the normal to the bc plane, with a harmonic mean of 15.8."]}, "run_times": {"this_property": ["r²SCAN single point with band energies, 6 runs (9 atoms, 384 k-points): from 13 s (bands at 448 k-points) to 38 s (bands at 320 k-points) on 16 vCPUs, summing to 2.3 min.", "BoltzTraP2, band interpolation and Boltzmann transport, 3 runs (9 atoms, 5 bands): from 5 s (184 irreducible k-points) to 11 s (1,320 irreducible k-points) on 4 vCPUs (AMD EPYC), summing to 21 s.", "Together these used 38 vCPU-minutes."]}}